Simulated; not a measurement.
{"formula": "Ti2Ta4V", "space_group": "P-1", "property": "relaxed structure and formation energy", "method": {"name": "r²SCAN", "program": "dft", "known_error": "On magnetic metals in our tests, it missed measured formation enthalpies by 0.08 eV per atom and volumes by 2% on average. Its competing phases and elements may have used any of our builds. Put on one zero, their energies agreed within 0.13 meV per atom in nine of ten, but about one magnetic run in fifty ended in another state."}, "notes": ["A learned potential took the relaxation's first steps, and DFT finished it. No distortion of lower symmetry was looked for, except any that an order of spins or orbitals brings, so the crystal may be unstable against one.", "The values with spin–orbit coupling rest on a further run, with no atom moved and the spins started along c. All the others leave it out.", "The hull is built from a list of measured and predicted phases of these elements, in the same method. Most of those were relaxed by a learned potential and then loosely by DFT, which in a few left the potential's cell as it was.", "In our tests the cohesive energies of 22 transition metals missed by 0.4 eV per atom on average, and a compound carries its elements' errors in proportion.", "The states at the Fermi level are averaged over about 0.1 eV.", "A label such as Ta1 counts that element's sites, in the structure's order.", "The formation energy is relative to ω-Ti (lower in r²SCAN than its usual form), bcc Ta and bcc V.", "Our list of phases has no other structure of this formula, so none was compared.", "r²SCAN can give a metal moments that are too large, or that the real one lacks, and can choose the wrong order."], "values": {"formation_energy_eV_per_atom": 0.047, "energy_above_hull_meV_per_atom": 81, "cohesive_energy_eV_per_atom": 6.5, "band_gap_eV": 0.0, "states_at_fermi_level_per_eV_per_atom": 1.15, "unenhanced_sommerfeld_coefficient_mJ_per_K2_per_mol_of_atoms": 2.7, "density_g_per_cm3": 11.94, "volume_Å3_per_atom": 17.29, "magnetic_order": "antiferromagnetic", "kind_of_order_is_decided_in_this_method": true, "net_moment_μB_per_formula_unit": 0.0, "formation_energy_with_spin_orbit_eV_per_atom": 0.042, "band_gap_with_spin_orbit_eV": 0.0, "states_at_fermi_level_with_spin_orbit_per_eV_per_atom": 1.15, "dimensions_of_bonding": 3, "is_polar": false, "nearest_neighbours_Å": {"Ti–V": 2.68, "Ta–V": 2.74}, "neighbours": {"Ti": "2 V at 2.68 and 3.29 Å, 8 Ta at 2.79 to 3.36 Å and 3 Ti (1 at 2.83 and 2 at 2.86 Å)", "Ta1": "2 V at 2.78 and 3.30 Å, 8 Ta at 2.83 to 3.35 Å and 4 Ti at 2.87 to 3.22 Å", "Ta2": "2 V at 2.74 and 3.24 Å, 4 Ti at 2.79 to 3.36 Å and 8 Ta at 2.81 to 3.37 Å", "V": "4 Ti (2 at 2.68 and 2 at 3.29 Å), 8 Ta (4 at 2.74 to 2.78 and 4 at 3.24 to 3.30 Å) and 2 V at 2.86 Å"}, "lowest_mixture_of_other_formulas": [{"formula": "Ta", "space_group": "P-42_1m", "share_of_atoms": 0.5, "formation_energy_eV_per_atom": -0.01, "lies_below_the_elements_reference": true, "structure_is_from": "the Materials Project"}, {"formula": "Ti", "share_of_atoms": 0.286}, {"formula": "TaV2", "space_group": "P6_3/mmc", "share_of_atoms": 0.214, "formation_energy_eV_per_atom": -0.136, "structure_is_by_analogy": true}], "energy_above_that_mixture_meV_per_atom": 81}, "structure": {"cell": {"a": 2.86, "b": 7.057, "c": 7.057, "alpha": 118.52, "beta": 98.05, "gamma": 96.86}, "sites": [["Ti", "2i", 0.5042, 0.2737, 0.4171], ["Ta", "2i", 0.1319, 0.5724, 0.8544], ["Ta", "2i", 0.2612, 0.1383, 0.7197], ["V", "1a", 0, 0, 0]], "relaxed_in": "r²SCAN", "before_relaxation": {"source": "a calculated one from the Alexandria database", "space_group": "P-1", "cell": {"a": 2.843, "b": 7.011, "c": 7.117, "alpha": 118.24, "beta": 97.78, "gamma": 96.39}, "sites": [["Ti", "2i", 0.4845, 0.2757, 0.4179], ["Ta", "2i", 0.1327, 0.5779, 0.8554], ["Ta", "2i", 0.2594, 0.1351, 0.7202], ["V", "1a", 0, 0, 0]]}}, "notes_on_the_results": {"notes": ["The TaV₂ in the mixture lies 15 meV per atom below a measured form, which is in space group Fd-3m (COD 1527465)."]}, "run_times": {"relaxation_and_ground_state": ["The learned potential PET-OMat, first guess at the structure, which DFT may not use (7 atoms): 9 s on 4 vCPUs (AMD EPYC).", "r²SCAN single point, 2 runs (7 atoms): 34 s (300 k-points, light settings) and 39 s (96 k-points, spin-polarised) on 4 vCPUs (Intel Xeon).", "r²SCAN single point, 24 runs (spin-polarised): from 7 s (7 atoms, 320 k-points, light settings) to 53 s (28 atoms, 100 k-points, light settings) on 16 vCPUs, summing to 7.9 min.", "r²SCAN relaxation, 2 runs (spin-polarised, 7 steps): 24 s (7 atoms, 350 k-points) and 29 s (14 atoms, 180 k-points) on 16 vCPUs (AMD EPYC).", "r²SCAN single point with band energies, 2 runs (14 atoms, 420 k-points, spin-polarised): 45 s (bands at 276 k-points) and 48 s (bands at 277 k-points) on 16 vCPUs (AMD EPYC).", "r²SCAN single point with density of states (14 atoms, 80 k-points, 640-point k-mesh for the density of states, spin-polarised): 23 s on 16 vCPUs (AMD EPYC).", "r²SCAN+SOC single point with density of states (14 atoms, 80 k-points, 640-point k-mesh for the density of states): 3.2 min on 16 vCPUs (Intel Xeon).", "Together these used 3.8 vCPU-hours."]}}